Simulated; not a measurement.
{"material": "Pn-3m SiC₂N₄(100), distorted by relaxation, on phosphorene", "what": "A dielectric film's permittivity, and the inverse capacitance of its ideal interface, calculated in r²SCAN+rVV10", "check_against_measurements": "The interface capacitance from this method failed its check against measurements, so it is only an ideal, abrupt interface's and shouldn't be taken for a real device's. On six measured capacitors it did worse than guessing, being about 60 m²/F too low for two of amorphous Al₂O₃, for which sapphire stood in, and from 7 too low to 9 too high for the others. The permittivities were far better than guessing, but also missed the bars that were set beforehand: the static one through a few crystals with soft modes, and the electronic one narrowly.", "cell": {"method": "Both lattices are from r²SCAN+rVV10 in VASP, and the channel is strained to fit the film. This is the pair's smallest fit, whose faces needn't be those that would grow. The learned potential PET-MAD, with D3's dispersion, relaxed 32 placings and chose the endings and how the two lie, on a thicker channel that was then cut to one layer. r²SCAN+rVV10 in our DFT code then relaxed the stack to 0.01 eV/Å, within any symmetry that it nearly had, and with the channel's furthest plane of atoms held where that potential left it. The DFT runs have no spin. It wasn't searched for unstable modes, and nothing tests whether the two would react.", "film": {"bulk_lattice_lengths_A": [6.639, 6.639, 6.639], "atoms": 112, "thickness_between_outer_atoms_A": 20.6, "plane_at_the_interface_before_relaxing": "2 N"}, "channel": {"bulk_lattice_lengths_A": [3.287, 10.659, 4.484], "atoms": 24, "thickness_between_outer_atoms_A": 2.8, "plane_at_the_interface_before_relaxing": "12 P", "strain_in_the_plane": "+1.0% and −1.3%"}, "shortest_distance_across": "1.67 Å, from the channel's P to the film's N"}, "warnings": ["The film meets the channel with a bare cut of its crystal, whose atoms lack neighbours. A real, passivated face may lie further off, and each Å of vacuum adds 11.3 m²/F.", "Some of these results are doubtful; see the notes after them."], "definitions": "The permittivity is along the film's normal. For a film of thickness t, 1/C per area is t/(ε ε₀) plus this one interface's inverse capacitance, and a capacitor's other interface adds its own. t counts from where the film would begin if all its atoms had the density of its middle, and each Å by which that plane is moved into the film adds 11.29/ε m²/F. A negative value only means that the film acts thinner than t. The added oxide thickness is the same quantity in Å of SiO₂. The channel's quantum capacitance is left out, and is a further term in series, which can be far larger. Here t counts from 0.65 Å above the channel's highest atom. Our DFT code's own output counts t from the input's dielectric_boundary, midway between the two sides, so it prints another value.", "with_relaxed_ions": {"method": "r²SCAN+rVV10, on 4×2 k-points with 0.026 eV of Fermi–Dirac smearing. A charged sheet over the film draws in 3×10¹² electrons per cm², and the values come from a straight line through the potential's change in the film. The ions relax in its field, at 0 K, with the film free along its normal and in shear but clamped in its plane. Constant forces cancel those that the first relaxation left.", "program": "Our DFT code (PAW, 500 eV)", "known_error": "The permittivity was a median of 4% from measurements at room temperature, on 39 crystals, but four of the five measured above 30 came out 18 to 110% too high. The inverse capacitance failed its check, and in trials on about 40 stacks a thicker film, a tighter relaxation or an electrode's finer k-mesh moved it by up to 0.8 m²/F, but for one that then fell into another structure.", "warnings": ["Some of these results are doubtful; see the notes after them."], "why_null": "The bulk crystal is unstable at 0 K in this functional, so the static permittivity depends on how the film has distorted.", "errors_from_the_lines_bend_and_any_leak_alone": {"permittivity": 0.09, "inverse_capacitance_m2_per_F": 0.7}, "static_permittivity": null, "inverse_interface_capacitance_m2_per_F": -3.4, "added_oxide_thickness_A": -1.2, "notes_on_the_results": {"warnings": ["The gate stack's results may be inaccurate because the permittivity varies by 2.2% near the middle of the film. Use a thicker film of one material."]}}, "with_frozen_ions": {"method": "r²SCAN+rVV10, on 4×2 k-points with 0.026 eV of Fermi–Dirac smearing. A charged sheet over the film draws in 3×10¹² electrons per cm², and the values come from a straight line through the potential's change in the film. The ions are frozen.", "program": "Our DFT code (PAW, 500 eV)", "known_error": "The permittivity was 5% too high on average, against 36 measured crystals. This inverse capacitance wasn't compared with measurements. A k-mesh twice as fine moved it by up to 0.3 m²/F on ten electrodes. VASP repeated it within 0.5 on five of the six stacks that had a value in both codes.", "errors_from_the_lines_bend_and_any_leak_alone": {"permittivity": 0.02, "inverse_capacitance_m2_per_F": 0.4}, "electronic_permittivity": 2.43, "inverse_interface_capacitance_m2_per_F": -2.7, "added_oxide_thickness_A": -0.9}, "bulk_crystal": {"method": "The dielectric response of the film's bulk crystal in r²SCAN+rVV10, along the film's normal, at 0 K and in a fixed cell", "program": "our DFT code", "known_error": "Against measurements, the electronic value was 5% too high on average (41 crystals). The static one was a median of 5% off (43), but up to 60% too high where a mode is soft, and over three times too high in rutile.", "why_null": "The crystal has an unstable mode at 0 K, and so no static permittivity.", "pressure_at_this_lattice_GPa": -0.1, "static_permittivity": null, "electronic_permittivity": 2.49}, "structure": {"about": "As relaxed above. The first 112 atoms are the film's.", "cell_in_the_plane_A": [[6.639, 0.0], [0.0, 13.279]], "symbols": "N C N Si N N C C N N Si N N C C N N Si N N C C N N Si N N C C N N Si N N C C N N Si N N C C N N Si N N C C N N Si N C N N C N Si N N C C N N Si N N C C N N Si N N C C N N Si N N C C N N Si N N C C N N Si N N C C N N Si N N C C N N Si N C N P P P P P P P P P P P P P P P P P P P P P P P P", "positions_A": "3.14 -1.97 30.26; 3.83 -1.03 29.96; 4.55 -0.08 29.69; 4.38 1.20 28.61; 2.73 1.46 28.27; 5.19 2.58 29.00; 1.73 0.78 28.21; 5.46 3.67 28.47; 0.71 0.13 28.18; 5.76 4.71 28.00; -0.20 -0.50 26.89; 5.03 0.63 26.94; 0.51 5.46 26.10; 4.38 1.19 25.99; 0.99 4.45 25.71; 3.73 1.77 25.22; 1.46 3.36 25.33; 2.55 2.70 24.28; 1.93 1.54 23.25; 3.46 3.79 23.40; 1.09 0.85 22.72; 3.93 4.86 23.12; 0.27 0.11 22.23; 4.38 5.94 22.81; -0.43 -0.68 20.91; 5.12 0.35 20.14; 0.32 5.36 21.97; 4.34 1.27 20.17; 0.75 4.45 21.30; 3.57 2.20 20.19; 1.19 3.49 20.71; 2.29 3.05 19.50; 1.47 2.07 18.41; 2.87 4.45 18.76; 1.33 1.21 17.58; 3.68 5.05 18.08; 1.21 0.35 16.74; 4.41 5.74 17.43; 0.28 -0.66 15.77; 5.64 0.18 15.06; 0.11 4.64 16.48; 4.89 1.11 14.90; 1.14 4.21 16.01; 4.14 2.03 14.73; 2.18 3.73 15.63; 2.84 2.98 14.26; 1.62 2.01 13.60; 3.39 4.22 13.25; 0.99 1.35 12.83; 3.92 4.75 12.31; 0.26 0.68 12.12; 4.41 5.41 11.42; 0.50 12.64 11.11; 0.16 4.02 11.20; 1.31 3.53 10.95; 2.35 3.00 10.76; 5.01 6.95 28.67; 4.54 7.79 29.36; 4.04 8.65 30.11; 3.08 9.82 29.37; 1.50 9.30 29.07; 3.78 10.24 27.84; 1.12 8.31 28.45; 4.81 10.75 27.51; 0.75 7.36 27.82; 5.87 11.23 27.11; -0.56 6.32 27.35; 5.07 7.00 26.09; 0.71 12.82 25.46; 4.53 7.95 25.61; 1.62 12.03 25.19; 4.01 8.92 25.09; 2.56 11.33 24.92; 2.94 9.81 24.18; 1.47 9.01 23.99; 3.59 10.19 22.65; 0.60 8.43 23.40; 4.51 10.73 22.09; -0.34 7.89 22.87; 5.43 11.20 21.46; -0.88 6.55 22.03; 5.34 7.00 20.45; 0.75 12.17 19.80; 4.59 7.77 19.88; 1.64 11.48 19.36; 3.85 8.50 19.30; 2.57 10.88 18.88; 3.18 9.50 18.12; 1.97 8.69 17.27; 4.35 9.95 16.99; 0.99 7.98 17.27; 5.31 10.67 16.85; -0.01 7.32 17.25; 6.32 11.32 16.68; -0.85 6.04 16.52; 5.38 6.47 14.94; 1.29 11.99 14.56; 4.59 7.14 14.31; 1.81 11.00 14.11; 3.81 7.74 13.62; 2.34 10.03 13.63; 3.15 8.94 12.65; 2.05 8.22 11.57; 4.38 9.73 11.78; 1.09 7.51 11.38; 5.28 10.54 11.71; 0.09 6.88 11.12; 6.18 11.33 11.60; -0.65 5.38 10.80; 2.17 12.12 11.26; 3.04 12.09 10.44; 3.96 12.02 9.62; 2.25 1.47 6.25; 0.61 2.95 6.05; 2.20 1.04 8.52; 0.52 12.80 8.76; 2.24 10.45 6.27; 0.61 11.86 6.14; 2.25 9.58 8.39; 0.61 8.13 8.26; 2.27 6.01 6.00; 0.60 7.46 6.13; 2.28 5.20 8.14; 0.67 3.69 8.13; 5.62 1.46 6.23; 3.94 2.91 6.05; 5.58 1.07 8.48; 3.90 12.94 8.23; 5.63 10.44 6.25; 3.94 11.87 6.29; 5.62 9.58 8.38; 3.95 8.13 8.31; 5.59 5.99 6.11; 3.94 7.47 6.15; 5.63 5.13 8.31; 3.90 3.71 8.20"}, "notes_on_the_results": {"warnings": ["In the film's middle, bonds have changed by 0.01 Å rms and the spacing by −18.1%. So it is no longer quite the named crystal."]}, "run_times": ["structure search with the learned potential PET-MAD and D3 (160 atoms): 645 s on 16 vCPUs (AMD EPYC).", "r²SCAN+rVV10 relaxation of the stack in our DFT code (136 atoms): 2,110 s on 16 vCPUs (AMD EPYC).", "r²SCAN+rVV10 gating of the stack with frozen ions in our DFT code (136 atoms): 359 s on 16 vCPUs (AMD EPYC).", "r²SCAN+rVV10 gating of the stack with relaxed ions in our DFT code (136 atoms): 1,574 s on 32 vCPUs (AMD EPYC).", "r²SCAN+rVV10 dielectric response of the bulk crystal in our DFT code (14 atoms): 50 s on 16 vCPUs (AMD EPYC)."]}